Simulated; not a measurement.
{"property": "capture of carriers at a defect's level", "host": "monoclinic HfO₂", "formula": "HfO2", "space_group": "P2_1/c", "defect": "Y on a site of Hf next to an interstitial H", "symbol": "Y_Hf–H_i", "level": "(-1/-2)", "method": "Every value is calculated by DFT, and not measured, in our plane-wave PAW DFT code. Each is under its method's name: the screened hybrid HSE06; DD-r²SCAN, which is r²SCAN with a share of 1/ε∞ = 0.22 of unscreened exact exchange; the middle-range hybrid HISS; or plain r²SCAN, whose gap is too narrow. The cell has 144 sites, on r²SCAN's lattice, with one mean-value k-point and smooth cutoffs centred on 510 eV (HSE06 and HISS) and 540 eV (DD-r²SCAN and r²SCAN). Each charge's start came from a search of many sites, shapes and spins in r²SCAN and HSE06, on an earlier build. HSE06 relaxed those starts. To find two states that a downhill path joins, one charge's structure is then given the other charge and relaxed. Each method relaxed both states at those spins, and followed each along the line through the minima, with closed shells kept unpolarised. Lower electronic states were searched for at both minima's structures, and not at the other points. The points take a looser SCF tolerance than the default, which moved a test's energy by under 0.2 meV. Where the carrier leaves its orbital on the defect, the difference of the two curves is extended as a straight line. Levels have Kumagai and Oba's correction (Phys. Rev. B 89, 195205), and count from that method's own band edges. The ions beyond the cell are added, as a second vibration that a point charge displaces, to the relaxation energies, Huang–Rhys factors, light, barriers and cross-sections. Cross-sections follow Alkauskas, Yan and Van de Walle (Phys. Rev. B 90, 075202), on each method's anharmonic curves. All take HSE06's electron–phonon coupling with the bands within 26 meV of the edge, uncorrected for the cell's charge, and a point charge's Sommerfeld factor at HSE06's harmonic mean mass. That analysis is by our own code. There is no spin–orbit coupling, dispersion term, vibrational entropy or narrowing of the gap by vibrations.", "lab_check": {"result": "This kind missed most of the marks that were set before it was compared with measurements. Only its levels passed. The figures are HSE06's, mostly for Si, Ge and GaN, and no gate oxide or silicon nitride was checked.", "levels": "Passed in HSE06 and DD-r²SCAN, and missed in the other two. 55 of 57 were found, and missed by 0.13 eV on average (10% of the gap), and by up to 0.67. DD-r²SCAN's missed by 0.13, HISS's by 0.18 and r²SCAN's by 0.28. Differences within a host missed by 0.14 eV, which is 90% of their mean size, though those over 0.2 eV had the right sign in 93% of pairs. The only three in oxides (Ga₂O₃ and ZnO) were all about 0.4 eV too shallow (34 to 71% of their depth). HSE06's gaps of GaN and AlN are 8% too narrow, and the other hybrids' 5 to 16% too wide. Oxides' gaps may be further off.", "relaxation_energies": "Missed. 20 were too large by 0.17 eV on average (53% of the measured mean), as an offset and not a factor, and the other hybrids' were larger still. In GaN about 0.07 eV of that comes from how the measured ones are defined. Changes within a host were good to 28%, and those over 0.1 eV had the right sign in 96% of pairs. Ten phonon energies were 37% too low, largely as they leave out the ions beyond the cell.", "light": "Missed. All 16 energies were too low, by 0.45 eV on average (17%; DD-r²SCAN's missed by 12% and HISS's by 11%) and by up to 1.3 in ZnO, though changes over 0.2 eV within a host all had the right sign. Ten widths in GaN were within 11% on average, but their order was unreliable.", "cross_sections": "Missed badly. 30 of 44 got a value. The 16 that release under three times their relaxation energy were off by a median factor of 10, and by up to 10⁵. The other 14 were off by a median factor of about 6,000, and by up to 10¹⁰ or more, nearly all too low, as were all 7 at attractive centres.", "barriers": "Missed. The cross-sections' own had a value for only 11, which missed by 0.02 eV on average, or as much as their size. Of the 16 classical barriers on the curves, 8 were under 0.1 eV, and the rest were 0.12 to 2.3 eV. So a high barrier or a small cross-section here doesn't show that the real capture is slow."}, "known_error": "A random sample, of 69 levels of 25 defects, was repeated in HSE06 in a cell about twice as large, at one k-point. In gaps over 2 eV the levels moved by 0.3% of the gap on average, the relaxation energies by 1.5% of their mean and the barriers by 5% of theirs. In narrower gaps those were 1.3%, 7% and 27%, the last mostly in a few cases. Cross-sections typically moved under twofold, but at worst by over 10⁵ (in Ge). By the later, fuller set of those repeats, about one in nine distances between the minima, and one in seven Huang–Rhys factors, moved by 10% or more. Searching 26 crossings in all coordinates changed their barriers by about 20% of their mean, and lowered 5 by over 0.1 eV. In a small cell, VASP's HSE06 repeated 172 sums of the two relaxation energies to 0.3% of their mean in the wider gaps, and to 0.5% in the narrower. In one more it ended in another electronic state, and was 55% higher. A barrier that rests on an extended curve is rough. Searching 61 defects again, with three times the random moves, found a lower state at 7 of their 183 stable charges (4%).", "definitions": "Q is the mass-weighted distance along the straight line from the higher charge's minimum (x = 0) to the lower's (x = 1). A charge's relaxation energy is its energy at the other's structure above its own minimum. Its phonon energy is from the cell's curvature along Q about that minimum, and its Huang–Rhys factor counts the phonons in its relaxation. A barrier on the curves is the least classical energy at which the two states meet, with the carrier at its band's edge. Tunnelling or a crossing off the line can make a real activation energy far lower, and a repulsive centre's field adds to it. Marcus's is (released − λ)²/4λ, for the mean relaxation energy λ, where the two are within twofold. A capture is inverted if it releases more than the final charge's relaxation energy. Light's energies are vertical ones, between the level and that band's edge. They're given where they lie in the gap and both charges keep the carrier on the defect, and don't show that it glows. A width is at half height, for a Gaussian. It takes one vibration along the line for all those in the cell, and so is narrower than they would give wherever soft and stiff ones both take part. A cross-section is for direct capture by many phonons alone, into one final structure, and is the coefficient over √(3kT/m), with the density-of-states mass. It leaves out capture through excited or hydrogen-like states, other vibrations, Auger capture and light, so a real one can be far larger. The carrier is taken to be in its band, though many oxides trap holes by themselves. A host's atom between the sites, with an empty site beside it, has sometimes just swung aside by about 1 Å, with its bonds whole. A small v is a vacancy.", "notes_with_values_in_HSE06_unless_they_name_another_method": ["In this host HSE06 traps a hole with no defect, about 0.11 eV from its band's edge. So a defect binds one only by as much as its level is deeper than that.", "Some of these results are doubtful; see the notes after them."], "band_gap_eV": {"HSE06": 5.72, "DD-r²SCAN": 6.58, "HISS": 6.58, "r²SCAN": 4.59}, "level_above_valence_band_eV": {"HSE06": 5.76, "DD-r²SCAN": 6.31, "HISS": 6.55, "r²SCAN": 4.88}, "distance_between_the_minima_u½Å": {"HSE06": 2.22, "DD-r²SCAN": 2.33, "HISS": 2.43, "r²SCAN": 1.82}, "longest_move_of_an_atom_Å": {"HSE06": 0.13, "DD-r²SCAN": 0.13, "HISS": 0.13, "r²SCAN": 0.12}, "part_of_each_relaxation_energy_from_ions_beyond_the_cell_eV": 0.28, "states": [{"charge": -1, "net_spin_μB": 1, "structure_in_HSE06": "One H lies between the sites, with 1 O at 0.98 Å. One Y lies on a 7-fold site of Hf, with 7 O at 2.15 to 2.34 Å and 1 H at 2.72 Å. Those two atoms are 2.72 Å apart.", "relaxation_energy_eV": {"HSE06": 0.79, "DD-r²SCAN": 0.85, "HISS": 0.9, "r²SCAN": 0.58}, "phonon_energy_meV": {"HSE06": 28, "DD-r²SCAN": 28, "HISS": 28, "r²SCAN": 22}, "Huang_Rhys_factor": {"HSE06": 22.0, "DD-r²SCAN": 23.0, "HISS": 25.0, "r²SCAN": 17.0}}, {"charge": -2, "net_spin_μB": 0, "structure_in_HSE06": "One H lies between the sites, with 1 O at 0.98 Å. One Y lies on a 7-fold site of Hf, with 7 O at 2.15 to 2.34 Å and 1 H at 2.73 Å. Those two atoms are 2.73 Å apart.", "relaxation_is_a_rough_one_from_an_extended_curve_in": "r²SCAN", "relaxation_energy_eV": {"HSE06": 0.57, "DD-r²SCAN": 0.65, "HISS": 0.68, "r²SCAN": 0.38}, "phonon_energy_meV": {"HSE06": 27, "DD-r²SCAN": 27, "HISS": 28, "r²SCAN": 21}, "Huang_Rhys_factor": {"HSE06": 14.0, "DD-r²SCAN": 17.0, "HISS": 18.0, "r²SCAN": 8.0}}], "electron_capture": {"reaction": "Y_Hf–H_i(-1) + e⁻ → Y_Hf–H_i(-2)", "centre": "repulsive", "energy_released_eV": {"HSE06": -0.04, "DD-r²SCAN": 0.27, "HISS": 0.03, "r²SCAN": -0.3}, "barrier_on_the_curves_eV": {"DD-r²SCAN": 0.07}, "Marcus's_barrier_eV": {"HSE06": 0.19, "DD-r²SCAN": 0.08, "HISS": 0.18, "r²SCAN": 0.32}, "absorbed_light_that_frees_the_carrier_eV": {"HSE06": 0.75, "DD-r²SCAN": 1.11, "HISS": 0.93, "r²SCAN": 0.28}, "direct_multiphonon_cross_section_at_300_K_cm²": {"HSE06": 2.4e-19, "DD-r²SCAN": 6e-17, "HISS": 4e-19, "r²SCAN": 4e-22}, "its_range_among_the_hybrids_in_decades": 2.4, "in_HSE06": {"coupling_eV_per_u½Å": 0.067, "coupling_taken_at": "Y_Hf–H_i(-2)", "Sommerfeld_factor_at_300_K": 0.009, "coefficient_at_300_K_cm³_per_s": 2.2e-12, "cross_section_cm²": {"150 K": 5.3e-22, "450 K": 3.1e-18}, "its_activation_energy_near_300_K_eV": 0.19}}, "hole_capture": {"reaction": "Y_Hf–H_i(-2) + h⁺ → Y_Hf–H_i(-1)", "centre": "attractive", "energy_released_eV": {"HSE06": 5.76, "DD-r²SCAN": 6.31, "HISS": 6.55, "r²SCAN": 4.88}, "barrier_on_the_curves_eV": {"HSE06": "over 2.5", "DD-r²SCAN": "over 2.5", "HISS": "over 2.5", "r²SCAN": "over 2.5"}, "Marcus's_barrier_eV": {"HSE06": "over 2.5", "DD-r²SCAN": "over 2.5", "HISS": "over 2.5", "r²SCAN": "over 2.5"}, "emitted_light_eV": {"HSE06": 4.97, "DD-r²SCAN": 5.47, "HISS": 5.65, "r²SCAN": 4.3}, "its_width_at_0_K_eV": {"HSE06": 0.48, "DD-r²SCAN": 0.49, "HISS": 0.5, "r²SCAN": 0.44}, "doubts_on_the_cross_section": "In HSE06 the capture releases over three times its relaxation energy, where one vibration gives far too little, and other routes usually take over. An attractive centre often captures much faster through its hydrogen-like states.", "direct_multiphonon_cross_section_at_300_K_cm²": {"HSE06": "under 1e-24", "DD-r²SCAN": "under 1e-24", "HISS": "under 1e-24", "r²SCAN": "under 1e-24"}, "in_HSE06": {"coupling_eV_per_u½Å": 0.0079, "coupling_taken_at": "Y_Hf–H_i(-2)", "Sommerfeld_factor_at_300_K": 30.0}}, "agreement_between_methods": {"the_level_lies": {"outside the gap": "HSE06 and r²SCAN", "in the gap's upper half": "DD-r²SCAN and HISS"}, "the_lower_barrier_on_the_curves_is": {"the electron's": "HSE06, DD-r²SCAN, HISS and r²SCAN"}, "the_electron's_capture_is": {"not inverted": "HSE06, DD-r²SCAN, HISS and r²SCAN"}, "the_hole's_capture_is": {"inverted": "HSE06, DD-r²SCAN, HISS and r²SCAN"}, "range_of_λ_among_the_hybrids_as_percent_of_its_mean": 15}, "atoms_in_HSE06": {"orbital_that_takes_the_carrier": "By Löwdin's projections at x = 0.5 and one k-point, which can make like atoms differ, it has 30% on Hf1 (mostly d), 20% on Hf4 (mostly d), 14% on Hf3 (mostly d) and 5% on Hf5 (mostly d), and 16% on the half of the atoms that is furthest from the defect.", "bonds_and_near_distances_that_change_most_Å_from_-1_to_-2": ["Hf1–Hf4 3.19 → 3.09", "Hf1–O11 2.216 → 2.311", "Hf3–O13 2.154 → 2.225", "Hf5–O12 2.118 → 2.048", "O14–Hf4 2.156 → 2.202", "Hf3–O16 2.226 → 2.269", "Hf4–O15 2.090 → 2.134"], "columns": "atom | place at x = 0, in Å from the defect's middle | move to x = 1, in Å | moments at x = 0 and 1, in μB | Bader charges likewise", "nearest_atoms": ["H1 | -0.41 -1.30 0.04 | -0.04 0.00 -0.02 | 0.01 0.00 | 0.60 0.60", "Y1 | 0.41 1.30 -0.04 | -0.01 -0.01 0.00 | 0.00 0.00 | 2.26 2.26", "O1 | -0.76 -0.55 0.56 | 0.00 0.00 0.01 | 0.01 0.00 | -1.34 -1.35", "O2 | -1.26 -2.84 -0.38 | 0.06 0.04 -0.04 | 0.03 0.00 | -1.38 -1.38", "O3 | -1.48 2.27 -0.32 | 0.00 0.01 0.00 | 0.00 0.00 | -1.37 -1.38", "O4 | 1.11 2.77 1.45 | 0.00 0.00 0.00 | 0.00 0.00 | -1.42 -1.42", "O5 | 1.54 2.84 -1.26 | -0.01 0.00 0.00 | 0.00 0.00 | -1.41 -1.41", "O6 | -0.39 0.54 -2.03 | 0.00 0.00 0.00 | 0.00 0.00 | -1.37 -1.37", "O7 | 2.03 0.05 -1.08 | 0.00 0.00 0.00 | 0.00 0.00 | -1.42 -1.42", "O8 | 1.02 -2.51 1.37 | 0.00 0.00 0.00 | 0.00 0.00 | -1.42 -1.42", "Hf1 | -2.70 -1.52 0.45 | 0.00 -0.07 0.06 | 0.34 0.00 | 2.49 2.24", "O9 | 1.51 0.13 1.66 | 0.01 0.01 0.00 | 0.00 0.00 | -1.42 -1.42", "O10 | 1.45 -2.42 -1.24 | 0.02 0.00 -0.01 | 0.00 0.00 | -1.42 -1.42", "Hf2 | -0.04 -0.99 2.62 | 0.00 0.01 0.00 | 0.01 0.00 | 2.76 2.75", "O11 | -3.20 0.06 -1.02 | -0.01 0.01 -0.01 | 0.01 0.00 | -1.41 -1.41", "O12 | -4.30 -2.49 1.48 | -0.12 0.02 0.04 | 0.06 0.00 | -1.45 -1.44", "Hf3 | -2.97 -3.56 3.00 | -0.02 0.00 -0.08 | 0.09 0.00 | 2.72 2.56", "Hf4 | -4.69 -3.97 -0.02 | 0.06 0.02 0.04 | 0.19 0.00 | 2.64 2.51", "O13 | -2.21 -2.90 4.90 | 0.01 0.01 -0.01 | 0.00 0.00 | -1.36 -1.36", "Hf5 | -5.18 -0.93 2.60 | 0.00 0.01 0.01 | 0.04 0.00 | 2.75 2.72", "O14 | -5.47 -4.62 -1.92 | 0.02 0.00 0.01 | 0.00 0.00 | -1.37 -1.37", "O15 | -6.45 -2.88 -0.30 | 0.01 0.01 0.00 | 0.00 0.00 | -1.36 -1.36", "O16 | -4.03 -5.09 4.20 | -0.01 -0.01 -0.01 | 0.00 0.00 | -1.41 -1.41"]}, "curves_in_HSE06": {"columns": "x | Q in u½Å | the cell's energy in eV above its own minimum, of Y_Hf–H_i(-1) | of Y_Hf–H_i(-2). Brackets mark a point that the curve leaves out, as one charge's electrons are changing their state there or before it, and a dash one that wasn't obtained.", "points": ["-3.12 | -6.91 | 3.368 | –", "-1.27 | -2.82 | 0.410 | (0.671)", "-0.54 | -1.20 | 0.118 | (0.471)", "0.00 | 0.00 | 0.000 | 0.290", "0.25 | 0.55 | 0.029 | 0.185", "0.50 | 1.11 | 0.120 | 0.090", "0.75 | 1.66 | 0.277 | 0.024", "1.00 | 2.22 | 0.503 | 0.000", "1.61 | 3.56 | 1.359 | 0.171", "2.12 | 4.70 | 2.441 | 0.621", "2.65 | 5.87 | 3.901 | 1.414", "3.19 | 7.07 | 5.784 | 2.611"]}, "host_crystal": {"primitive_cell_Å": ["5.1136 0.0000 -0.0068", "0.0000 5.1816 0.0000", "-0.8647 0.0000 5.2237"], "supercell_matrix": [[-1, 2, -1], [1, 2, 1], [2, -1, -1]], "nearest_image_Å": 12.4, "means_over_directions_in_r²SCAN": {"optical_permittivity": 4.55, "static_permittivity": 17.6, "mean_longitudinal_optical_phonon_meV": 83}, "masses_of_one_band_and_valley_in_HSE06": {"electron": {"density_of_states": 1.6, "harmonic_mean": 1.3}, "hole": {"density_of_states": 3.1, "harmonic_mean": 2.7}}}, "notes_on_the_results": {"notes_with_values_in_HSE06_unless_they_name_another_method": ["Y_Hf–H_i(-1) is never the lowest charge (a negative U), by at least 1.28 eV: 0 and -2 are equal at 4.31 eV from the valence band's edge.", "This Y_Hf–H_i(-2) lies 2.73 eV above the lowest that was found at that charge, and so is metastable. The level between the two charges' lowest states is at 3.03 eV from the valence band's edge.", "At the other charge's structure Y_Hf–H_i(-2) has a lower electronic state than the one whose values are given: by 0.06 eV in DD-r²SCAN (net spin 0 μB) and 0.05 eV in HISS (net spin 0 μB).", "In the search for starts this pair at -2 lay above its separated parts at every Fermi level, so there it isn't bound, and would last only while they can't move.", "In HSE06 and r²SCAN the level lies outside the gap, so one of the two charges would give up its carrier to a band."]}, "run_times": ["HSE06 relaxation and search for lower electronic states in our DFT code, 4 runs (145 atoms): 29 to 43 s each on one H100.", "HSE06 in our DFT code: both charges' relaxations, the points of both curves, and the searches for lower electronic states (145 atoms): 351 s on one H100.", "HSE06 relaxation of the perfect supercell, and band edges in the primitive cell, in our DFT code (144 atoms): 19 s on one H200.", "HSE06 electron–phonon couplings with the band edges in our DFT code (145 atoms): 74 s on one H100.", "DD-r²SCAN in our DFT code: both charges' relaxations, the points of both curves, and the searches for lower electronic states (145 atoms): 319 s on one H100.", "DD-r²SCAN relaxation of the perfect supercell, and band edges in the primitive cell, in our DFT code (144 atoms): 17 s on one H200.", "HISS in our DFT code: both charges' relaxations, the points of both curves, and the searches for lower electronic states (145 atoms): 348 s on one H100.", "HISS relaxation of the perfect supercell, and band edges in the primitive cell, in our DFT code (144 atoms): 49 s on one H200.", "r²SCAN in our DFT code: both charges' relaxations, the points of both curves, and the searches for lower electronic states (145 atoms): 1,440 s on 32 vCPUs (AMD EPYC 9755).", "r²SCAN relaxation of the perfect supercell, and band edges in the primitive cell, in our DFT code (144 atoms): 20 s on 32 vCPUs (AMD EPYC)."]}